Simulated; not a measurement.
{"formula": "Cr2GeC", "space_group": "P6_3/mmc", "property": "the elastic constants, and the bulk, shear and Young's moduli", "method": {"name": "small strains, starting from the crystal as relaxed in vdW-DF3-opt2", "program": "VASP 6.6.1", "run_in": "vdW-DF3-opt2", "as_run": ["VASP strained the relaxed crystal, in vdW-DF3-opt2."], "in_general": "The cell is strained slightly along each independent direction, its atoms are relaxed, and the elastic constants are read from the stresses, in the ground state's own method and magnetic order. The moduli are Hill's means for a dense polycrystal at 0 K. They say how a perfect crystal gives at first, and nothing of when it yields or breaks. Our DFT code, VASP or ABINIT gives the forces and stresses, and our own scripts fit the constants to them. Outside our DFT code they also relax the atoms, and they correct VASP's stress for its cutoff."}, "notes": ["VASP strained the relaxed crystal, in vdW-DF3-opt2."], "structure": {"cell": {"a": 2.931, "c": 11.902}, "sites": [["Cr", "4f", "1/3", "2/3", 0.5861], ["Ge", "2c", "1/3", "2/3", 0.25], ["C", "2a", 0, 0, 0]], "relaxed_in": "vdW-DF3-opt2", "starting_structure": "a calculated one from the Materials Project"}, "values": {"bulk_modulus_in_GPa": 197, "shear_modulus_in_GPa": 90, "Young's_modulus_in_GPa": 234}, "notes_on_the_results": {"notes": ["Elastic constants in GPa (atoms relaxed under strains of about 2%, x along a and y in the plane of a and b, averaged over magnetic domains): C₁₁ = 295, C₁₂ = 138, C₁₃ = 141, C₃₃ = 346, C₄₄ = 100.", "A polycrystal, by Hill's mean: bulk modulus 197 GPa, shear modulus 89.8 GPa, Young's modulus 234 GPa, Poisson's ratio 0.30."]}, "run_times": {"this_calculation": ["The learned potential PET-OMat, finite-difference Hessian to precondition DFT's relaxation, 7 runs (16 atoms): 9 to 10 s each on 4 vCPUs (Intel Xeon), summing to 68 s.", "VASP, vdW-DF3-opt2 relaxation in a fixed cell for the elastic constants, 7 runs (16 atoms, 1,200 k-points, spin-polarised): from 37 min (2 steps) to 2.8 h (3 steps) on 32 vCPUs, summing to 15 h.", "Together these used 481 vCPU-hours."]}}